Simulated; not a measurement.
{"series": "Core levels after adsorption of H2S and the thiols, RSH, on bare RuAl(110)", "what_changes": "the group R", "about": "These values are gathered from the members' own records, and the series may have further members that aren't given here. A pair of members is compared in the methods that have both. The methods disagree on it if two put it in opposite orders, each by more than any stated margin, and it's otherwise too close to tell if one is within that margin. Signs are counted likewise. A percentage is null where the mean size is within the margin. Agreement between methods doesn't show that they're right.", "quantities": [{"quantity": "S 2p3/2 binding energy from the Fermi level, in eV", "methods_and_checks": ["Plane-wave PAW DFT in VASP 6.6.1, as the difference of total energies with and without a core hole, corrected on a surface for the hole's periodic images. Each functional takes the same structure, which r²SCAN+rVV10 in our DFT code relaxed, mostly from a learned potential's proposal. Each element's binding energies are tied to one measured line, so the functionals' agreement on their size shows little, and it's their changes between members that test them. The runs have a frozen core, and on our test molecules r²SCAN's 2p shifts of Al, Si, P and S were on average 6 to 7% larger than all-electron PySCF's, by up to 0.6 eV, and some metals' were off by as large a share or more. A small shift whose initial- and final-state parts nearly cancel can be off by a larger one. A member with unlike atoms of an element gives the sort that its note names. Unless the quantity names an element, that atom can be of another element from one member to the next, as the one that binds comes first. Outside metals each face has its own zero, its vacuum level, so a change of binding energy between faces includes that of their potentials, and spectra wouldn't show it as it stands. Members can differ in their site and coverage, and their own records have the known errors."], "members": [{"member": "H2S", "note": "2p3/2 of S in H2S, bonded to 2 H, and to 2 Ru of the surface; its sort is unchecked against measurements", "r²SCAN": 164.29, "RPBE": 164.23, "PBEsol": 164.23}, {"member": "MeSH", "note": "2p3/2 of S in MeSH, bonded to H and C, and to 2 Ru of the surface; its sort is unchecked against measurements", "r²SCAN": 164.23, "RPBE": 164.19, "PBEsol": 164.2}, {"member": "EtSH", "note": "2p3/2 of S in EtSH, bonded to H and C, and to 2 Ru of the surface; its sort is unchecked against measurements", "r²SCAN": 164.12, "RPBE": 164.09, "PBEsol": 164.1}, {"member": "BuSH", "note": "2p3/2 of S in BuSH, bonded to H and C, and to 2 Ru of the surface; its sort is unchecked against measurements", "r²SCAN": 164.13, "RPBE": 164.1, "PBEsol": 164.11}], "agreement": {"margin": 0.1, "all methods": {"on_each_member's_sign": {"agree": 4, "disagree": 0}, "on_each_pair's_order": {"agree": 2, "disagree": 0, "too_close_to_tell": 4}}, "RPBE against r²SCAN": {"on_each_member's_sign": {"agree": 4, "disagree": 0}, "on_each_pair's_order": {"agree": 2, "disagree": 0, "too_close_to_tell": 4}, "mean_difference": -0.04, "mean_absolute_difference_as_percent_of_the_mean_size": 0.0, "mean_absolute_difference_in_changes_between_members_as_percent_of_their_mean_size": 16.4}, "PBEsol against r²SCAN": {"on_each_member's_sign": {"agree": 4, "disagree": 0}, "on_each_pair's_order": {"agree": 2, "disagree": 0, "too_close_to_tell": 4}, "mean_difference": -0.0325, "mean_absolute_difference_as_percent_of_the_mean_size": 0.0, "mean_absolute_difference_in_changes_between_members_as_percent_of_their_mean_size": 21.3}}}, {"quantity": "shift of the named atom's line from the free molecule's, in eV", "methods_and_checks": ["Plane-wave PAW DFT in VASP 6.6.1, as the difference of total energies with and without a core hole, corrected on a surface for the hole's periodic images. Each functional takes the same structure, which r²SCAN+rVV10 in our DFT code relaxed, mostly from a learned potential's proposal. Each element's binding energies are tied to one measured line, so the functionals' agreement on their size shows little, and it's their changes between members that test them. The runs have a frozen core, and on our test molecules r²SCAN's 2p shifts of Al, Si, P and S were on average 6 to 7% larger than all-electron PySCF's, by up to 0.6 eV, and some metals' were off by as large a share or more. A small shift whose initial- and final-state parts nearly cancel can be off by a larger one. A member with unlike atoms of an element gives the sort that its note names. Unless the quantity names an element, that atom can be of another element from one member to the next, as the one that binds comes first. Outside metals each face has its own zero, its vacuum level, so a change of binding energy between faces includes that of their potentials, and spectra wouldn't show it as it stands. Members can differ in their site and coverage, and their own records have the known errors."], "members": [{"member": "H2S", "note": "2p3/2 of S in H2S, bonded to 2 H, and to 2 Ru of the surface; counted from free H2S's S bonded to 2 H; its sort is unchecked against measurements", "r²SCAN": -1.16, "RPBE": -1.39, "PBEsol": -1.17}, {"member": "MeSH", "note": "2p3/2 of S in MeSH, bonded to H and C, and to 2 Ru of the surface; counted from free MeSH's S bonded to H and C; its sort is unchecked against measurements", "r²SCAN": -0.48, "RPBE": -0.68, "PBEsol": -0.51}, {"member": "EtSH", "note": "2p3/2 of S in EtSH, bonded to H and C, and to 2 Ru of the surface; counted from free EtSH's S bonded to H and C; its sort is unchecked against measurements", "r²SCAN": -0.31, "RPBE": -0.49, "PBEsol": -0.32}, {"member": "BuSH", "note": "2p3/2 of S in BuSH, bonded to H and C, and to 2 Ru of the surface; counted from free BuSH's S bonded to H and C; its sort is unchecked against measurements", "r²SCAN": -0.17, "RPBE": -0.34, "PBEsol": -0.18}], "agreement": {"margin": 0.1, "all methods": {"on_each_member's_sign": {"agree": 4, "disagree": 0}, "on_each_pair's_order": {"agree": 6, "disagree": 0}}, "RPBE against r²SCAN": {"on_each_member's_sign": {"agree": 4, "disagree": 0}, "on_each_pair's_order": {"agree": 6, "disagree": 0}, "mean_difference": -0.195, "mean_absolute_difference_as_percent_of_the_mean_size": 36.8, "mean_absolute_difference_in_changes_between_members_as_percent_of_their_mean_size": 6.4}, "PBEsol against r²SCAN": {"on_each_member's_sign": {"agree": 4, "disagree": 0}, "on_each_pair's_order": {"agree": 6, "disagree": 0}, "mean_difference": -0.015, "mean_absolute_difference_as_percent_of_the_mean_size": 2.8, "mean_absolute_difference_in_changes_between_members_as_percent_of_their_mean_size": 1.9}}}, {"quantity": "shift from the substrate's own line, of a surface atom that the species has changed, in eV", "methods_and_checks": ["Plane-wave PAW DFT in VASP 6.6.1, as the difference of total energies with and without a core hole, corrected on a surface for the hole's periodic images. Each functional takes the same structure, which r²SCAN+rVV10 in our DFT code relaxed, mostly from a learned potential's proposal. Each element's binding energies are tied to one measured line, so the functionals' agreement on their size shows little, and it's their changes between members that test them. The runs have a frozen core, and on our test molecules r²SCAN's 2p shifts of Al, Si, P and S were on average 6 to 7% larger than all-electron PySCF's, by up to 0.6 eV, and some metals' were off by as large a share or more. A small shift whose initial- and final-state parts nearly cancel can be off by a larger one. A member with unlike atoms of an element gives the sort that its note names. Unless the quantity names an element, that atom can be of another element from one member to the next, as the one that binds comes first. Outside metals each face has its own zero, its vacuum level, so a change of binding energy between faces includes that of their potentials, and spectra wouldn't show it as it stands. Members can differ in their site and coverage, and their own records have the known errors."], "members": [{"member": "H2S", "note": "3d5/2 of surface Ru bonded to 6 Al and 4 Ru, and to S of the species; its sort is unchecked against measurements", "r²SCAN": 0.18, "RPBE": 0.16, "PBEsol": 0.15}, {"member": "MeSH", "note": "3d5/2 of surface Ru bonded to 6 Al and 4 Ru, and to S of the species; its sort is unchecked against measurements", "r²SCAN": 0.23, "RPBE": 0.2, "PBEsol": 0.2}, {"member": "EtSH", "note": "3d5/2 of surface Ru bonded to 6 Al and 4 Ru, and to S of the species; its sort is unchecked against measurements", "r²SCAN": 0.23, "RPBE": 0.2, "PBEsol": 0.2}, {"member": "BuSH", "note": "3d5/2 of surface Ru bonded to 6 Al and 4 Ru, and to S of the species; its sort is unchecked against measurements", "r²SCAN": 0.23, "RPBE": 0.2, "PBEsol": 0.2}], "agreement": {"margin": 0.1, "all methods": {"on_each_member's_sign": {"agree": 4, "disagree": 0}, "on_each_pair's_order": {"agree": 0, "disagree": 0, "too_close_to_tell": 6}}, "RPBE against r²SCAN": {"on_each_member's_sign": {"agree": 4, "disagree": 0}, "on_each_pair's_order": {"agree": 0, "disagree": 0, "too_close_to_tell": 6}, "mean_difference": -0.0275, "mean_absolute_difference_as_percent_of_the_mean_size": 12.6, "mean_absolute_difference_in_changes_between_members_as_percent_of_their_mean_size": null}, "PBEsol against r²SCAN": {"on_each_member's_sign": {"agree": 4, "disagree": 0}, "on_each_pair's_order": {"agree": 0, "disagree": 0, "too_close_to_tell": 6}, "mean_difference": -0.03, "mean_absolute_difference_as_percent_of_the_mean_size": 13.8, "mean_absolute_difference_in_changes_between_members_as_percent_of_their_mean_size": null}}}, {"quantity": "C 1s binding energy from the Fermi level, in eV", "methods_and_checks": ["Plane-wave PAW DFT in VASP 6.6.1, as the difference of total energies with and without a core hole, corrected on a surface for the hole's periodic images. Each functional takes the same structure, which r²SCAN+rVV10 in our DFT code relaxed, mostly from a learned potential's proposal. Each element's binding energies are tied to one measured line, so the functionals' agreement on their size shows little, and it's their changes between members that test them. The runs have a frozen core, and on our test molecules r²SCAN's 2p shifts of Al, Si, P and S were on average 6 to 7% larger than all-electron PySCF's, by up to 0.6 eV, and some metals' were off by as large a share or more. A small shift whose initial- and final-state parts nearly cancel can be off by a larger one. A member with unlike atoms of an element gives the sort that its note names. Unless the quantity names an element, that atom can be of another element from one member to the next, as the one that binds comes first. Outside metals each face has its own zero, its vacuum level, so a change of binding energy between faces includes that of their potentials, and spectra wouldn't show it as it stands. Members can differ in their site and coverage, and their own records have the known errors."], "members": [{"member": "MeSH", "note": "1s of C in MeSH, bonded to 3 H and S; its sort is unchecked against measurements", "r²SCAN": 285.01, "RPBE": 284.99, "PBEsol": 284.98}, {"member": "EtSH", "note": "1s of C in EtSH, bonded to 2 H, C and S; its sort is unchecked against measurements", "r²SCAN": 285.08, "RPBE": 285.06, "PBEsol": 285.09}, {"member": "BuSH", "note": "1s of C in BuSH, bonded to 2 H, C and S; its sort is unchecked against measurements", "r²SCAN": 284.99, "RPBE": 284.97, "PBEsol": 285.0}], "agreement": {"margin": 0.1, "all methods": {"on_each_member's_sign": {"agree": 3, "disagree": 0}, "on_each_pair's_order": {"agree": 0, "disagree": 0, "too_close_to_tell": 3}}, "RPBE against r²SCAN": {"on_each_member's_sign": {"agree": 3, "disagree": 0}, "on_each_pair's_order": {"agree": 0, "disagree": 0, "too_close_to_tell": 3}, "mean_difference": -0.02, "mean_absolute_difference_as_percent_of_the_mean_size": 0.0, "mean_absolute_difference_in_changes_between_members_as_percent_of_their_mean_size": null}, "PBEsol against r²SCAN": {"on_each_member's_sign": {"agree": 3, "disagree": 0}, "on_each_pair's_order": {"agree": 0, "disagree": 0, "too_close_to_tell": 3}, "mean_difference": -0.00333, "mean_absolute_difference_as_percent_of_the_mean_size": 0.0, "mean_absolute_difference_in_changes_between_members_as_percent_of_their_mean_size": null}}}]}